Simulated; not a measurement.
{"formula": "C3H11N11O3", "space_group": "P-1", "property": "band gap", "method": {"name": "HSE06, without phonons or spin–orbit coupling, but for the values that name the coupling", "program": "dft", "known_error": "In our tests on crystals of molecules or rare-gas atoms, HSE06's gap was 2 to 4.6 eV narrower than our G₀W₀'s and 3.8 narrower than one measured band gap, though 0.3 above one edge of absorption."}, "notes": ["Coordinates of k are in the reciprocal axes of the conventional cell."], "structure": {"cell": {"a": 6.318, "b": 8.886, "c": 9.81, "alpha": 106.39, "beta": 99.76, "gamma": 102.27}, "sites": [["C", "2i", 0.0197, 0.1773, 0.1289], ["C", "2i", 0.2484, 0.4785, 0.6012], ["C", "2i", 0.3578, 0.1591, 0.665], ["H", "2i", 0.0469, 0.0683, 0.2854], ["H", "2i", -0.0166, 0.7414, 0.1381], ["H", "2i", 0.1313, 0.4421, 0.9865], ["H", "2i", 0.0955, 0.3784, 0.5614], ["H", "2i", 0.2743, 0.7865, 0.9537], ["H", "2i", 0.2851, 0.9125, 0.8422], ["H", "2i", 0.2675, 0.5431, 0.5231], ["H", "2i", 0.304, 0.2668, 0.0756], ["H", "2i", 0.256, 0.5637, 0.7077], ["H", "2i", 0.3996, 0.0353, 0.2248], ["H", "2i", 0.4204, 0.2069, 0.3484], ["O", "2i", 0.1443, 0.8322, 0.353], ["O", "2i", 0.2116, 0.8405, 0.5802], ["O", "2i", 0.4417, 0.4133, 0.6122], ["N", "2i", 0.033, 0.3281, 0.9672], ["N", "2i", 0.1225, 0.104, 0.2118], ["N", "2i", 0.1399, 0.2627, 0.0635], ["N", "2i", 0.1979, 0.8404, 0.8892], ["N", "2i", 0.2092, 0.911, 0.4868], ["N", "2i", 0.273, 0.0722, 0.5215], ["N", "2i", 0.3564, 0.1418, 0.2401], ["N", "2i", 0.3949, 0.1266, 0.7908], ["N", "2i", 0.4344, 0.324, 0.703], ["N", "2i", 0.4809, 0.6079, 0.1525], ["N", "2i", 0.4941, 0.2723, 0.8983]], "relaxed_in": "r²SCAN+rVV10", "starting_structure": "a measured one from the Crystallography Open Database"}, "values": {"band_gap_eV": 4.34, "gap_type": "indirect", "valence_top_at": "Γ", "conduction_bottom_at": "zone-boundary point k = (0.5, 0, 0)", "least_direct_gap_eV": 4.43, "least_direct_gap_at": "Γ", "band_gap_with_spin_orbit_eV": 4.34}, "ground_state": {"method": "r²SCAN+rVV10", "program": "dft", "energy_above_hull_meV_per_atom": 435, "band_gap_eV": 3.37, "magnetic_order": "none"}, "notes_on_the_results": {"notes": ["Spin–orbit coupling doesn't change the gap in r²SCAN on this structure, and so is taken not to change HSE06's.", "The remaining notes are on the crystal's structure and ground state.", "Its volume ends 7% smaller than in the measured structure from which it began. The calculation leaves out thermal and zero-point expansion."]}, "run_times": {"this_property": ["HSE06 single point with band energies (56 atoms, 12 k-points, bands at 6 k-points): 45 s on 16 vCPUs (Intel Xeon).", "r²SCAN single point, 2 runs (56 atoms): 10 s (24 k-points) and 64 s (96 k-points) on 16 vCPUs (Intel Xeon).", "r²SCAN single point with band energies, 2 runs (56 atoms, 24 k-points): 7 s (bands at 23 k-points) and 13 s (bands at 68 k-points) on 16 vCPUs (AMD EPYC).", "r²SCAN+SOC single point with band energies (56 atoms, 24 k-points, with a search for the band edges over many further k-points): 1.8 min on 16 vCPUs (Intel Xeon).", "Together these used 65 vCPU-minutes.", "Of these, the runs added for a study of the band edges with spin–orbit coupling (methods run: r²SCAN, r²SCAN+SOC) used 53 vCPU-minutes.", "A calculation may also rest on runs that weren't added for it."]}}